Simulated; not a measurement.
{"formula": "Rb6Pd3Br4Cl8", "space_group": "Amm2", "property": "electric field gradients and quadrupole couplings", "method": {"name": "r²SCAN+rVV10", "program": "dft", "known_error": "In our tests on 74 crystals, 83 quadrupole couplings of various elements lay typically 10% from the measured ones, and within 25% four times in five, though small ones can be far off."}, "notes": ["The gradients are for atoms at rest. Vzz is the tensor's principal value of largest size. A coupling is the size of eQVzz/h, for the isotope's tabulated quadrupole moment Q (Stone, IAEA, INDC(NDS)-0833, 2021). A site's number counts its element's sites in the structure's order.", "The remaining notes are on the crystal's structure and ground state.", "In our tests on compounds of Rh, Ir, Pd, Pt or Au with oxygen or a halogen, the gap in r²SCAN+rVV10 was typically 30 to 50% narrower than HSE06's, which may itself be too wide."], "caution": "Some of these results are doubtful; see the notes after them.", "values": {"sites": {"Rb1": {"Vzz_1e21_V_per_m2": 1.52, "asymmetry": 0.63, "isotope": "87Rb", "quadrupole_coupling_size_MHz": 4.89, "highest_NQR_line_MHz": 2.6}, "Rb2": {"Vzz_1e21_V_per_m2": 1.67, "asymmetry": 0.69, "isotope": "87Rb", "quadrupole_coupling_size_MHz": 5.4, "highest_NQR_line_MHz": 2.91}, "Rb3": {"Vzz_1e21_V_per_m2": 1.7, "asymmetry": 0.72, "isotope": "87Rb", "quadrupole_coupling_size_MHz": 5.48, "highest_NQR_line_MHz": 2.97}, "Pd1": {"Vzz_1e21_V_per_m2": null}, "Pd2": {"Vzz_1e21_V_per_m2": null}, "Br1": {"Vzz_1e21_V_per_m2": 37.5, "asymmetry": 0.12, "isotope": "79Br", "quadrupole_coupling_size_MHz": 280, "highest_NQR_line_MHz": 140}, "Br2": {"Vzz_1e21_V_per_m2": 38.3, "asymmetry": 0.11, "isotope": "79Br", "quadrupole_coupling_size_MHz": 286, "highest_NQR_line_MHz": 143}, "Br3": {"Vzz_1e21_V_per_m2": 39.3, "asymmetry": 0.12, "isotope": "79Br", "quadrupole_coupling_size_MHz": 294, "highest_NQR_line_MHz": 147}, "Cl1": {"Vzz_1e21_V_per_m2": 17.4, "asymmetry": 0.17, "Vzz_axis": "along b (towards a neighbouring Pd)", "isotope": "35Cl", "quadrupole_coupling_size_MHz": 34.4, "highest_NQR_line_MHz": 17.3}, "Cl2": {"Vzz_1e21_V_per_m2": 17.7, "asymmetry": 0.17, "Vzz_axis": "along b (towards a neighbouring Pd)", "isotope": "35Cl", "quadrupole_coupling_size_MHz": 34.9, "highest_NQR_line_MHz": 17.5}, "Cl3": {"Vzz_1e21_V_per_m2": 17.0, "asymmetry": 0.16, "Vzz_axis": "along c (towards a neighbouring Pd)", "isotope": "35Cl", "quadrupole_coupling_size_MHz": 33.6, "highest_NQR_line_MHz": 16.9}, "Cl4": {"Vzz_1e21_V_per_m2": 17.5, "asymmetry": 0.17, "Vzz_axis": "along b (towards a neighbouring Pd)", "isotope": "35Cl", "quadrupole_coupling_size_MHz": 34.5, "highest_NQR_line_MHz": 17.3}}}, "structure": {"cell": {"a": 4.326, "b": 31.913, "c": 9.927}, "sites": [["Rb", "4d", 0, 0.0843, 0.0009], ["Rb", "4d", 0, 0.0858, 0.5], ["Rb", "4d", 0, 0.2448, 0.4893], ["Pd", "2b", 0.5, 0, 0.2509], ["Pd", "4e", 0.5, 0.1674, 0.7468], ["Br", "2b", 0.5, 0, 0.0029], ["Br", "2b", 0.5, 0, 0.4984], ["Br", "4e", 0.5, 0.1692, 0.993], ["Cl", "4e", 0.5, 0.0727, 0.2507], ["Cl", "4e", 0.5, 0.0949, 0.751], ["Cl", "4e", 0.5, 0.1658, 0.5115], ["Cl", "4e", 0.5, 0.2401, 0.7415]], "relaxed_in": "r²SCAN+rVV10", "starting_structure": "a guess, made by putting other elements into another crystal's structure, and relaxing or resizing it with learned potentials"}, "ground_state": {"method": "r²SCAN+rVV10", "program": "dft", "energy_above_hull_meV_per_atom": 1, "magnetic_order": "none"}, "notes_on_the_results": {"notes": ["In 10²¹ V/m², Vzz comes out as −18.6 (asymmetry 0.01) at Pd1 and −18.2 (asymmetry 0.01) at Pd2. That isn't given as a value, since it's what is left of large parts that cancel, on which our codes have disagreed.", "By Löwdin's projections, Cl1's p orbital along the axis of Vzz holds 1.66 electrons, and the two across it 1.96 each on average; Cl2's p orbital along the axis of Vzz holds 1.65 electrons, and the two across it 1.96 each on average; Cl4's p orbital along the axis of Vzz holds 1.66 electrons, and the two across it 1.96 each on average. These counts move charge from anions to cations, so they compare only between sites with like neighbours, and to about 0.03 electron. In our tests such counts followed large changes of a gradient, but not always those of about 10%."]}, "run_times": {"this_property": ["r²SCAN+rVV10 single point with electric field gradients (21 atoms, 56 k-points): 50 s on 16 vCPUs (Intel Xeon).", "r²SCAN+rVV10 single point (21 atoms, 56 k-points): 28 s on 16 vCPUs (Intel Xeon).", "Together these used 21 vCPU-minutes."]}}